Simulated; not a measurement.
{"formula": "YTa2Ru3", "space_group": "P4/mmm", "property": "Bader charges", "method": {"name": "r²SCAN, with Bader's analysis of the density", "program": "our DFT code", "known_error": "In our tests on over 100 crystals, our DFT code's and VASP's mean charges of an element differed by 0.01 e in the median, and by about 0.3 e at most, in perchlorates, where our DFT code's match a calculation with all the electrons."}, "notes": ["Sites are numbered by element in the order of the structure's list, and are given only where an element's atoms differ by 0.05 e or more.", "A Bader charge is not an oxidation state: in a salt it's usually smaller, and in an alloy it also counts how the atoms share the space.", "Our own script averages the atoms' charges, and gives any maximum of the density on a bond between two like atoms of a non-metal or metalloid to those atoms.", "Electrons between the atoms, as in an electride, count as an atom's unless the density has a maximum there.", "The values leave out spin–orbit coupling.", "The remaining notes are on the crystal's structure and ground state.", "r²SCAN can give a metal moments that are too large, or that the real one lacks, and can choose the wrong order."], "structure": {"cell": {"a": 3.16, "c": 10.363}, "sites": [["Y", "1a", 0, 0, 0], ["Ta", "2g", 0, 0, 0.3407], ["Ru", "1d", 0.5, 0.5, 0.5], ["Ru", "2h", 0.5, 0.5, 0.2063]], "relaxed_in": "r²SCAN", "starting_structure": "a calculated one from the Open Quantum Materials Database"}, "values": {"mean_charges_e": {"Y": 1.5, "Ta": 1.31, "Ru": -1.37}, "charges_of_unlike_sites_e": {"Ru1": -1.16, "Ru2": -1.48}, "mean_basin_volumes_Å3": {"Y": 15.1, "Ta": 13.2, "Ru": 20.6}}, "ground_state": {"method": "r²SCAN", "program": "our DFT code", "energy_above_hull_meV_per_atom": 0, "magnetic_order": "antiferromagnetic"}, "run_times": {"this_property": ["Our DFT code, r²SCAN single point with Bader charges (12 atoms, 484 k-points, spin-polarised): 23 s on 16 vCPUs (AMD EPYC)."]}}